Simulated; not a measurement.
{"subject": "Diffusion of one Fe adatom on fcc Co(111)", "series": ["Adatoms on fcc Co(111), in which the adatom changes", "Fe adatoms on metals' close-packed faces, in which the substrate's metal changes"], "substrate": "The cell has Co₆₄ and one adatom, in 10.06 × 10.06 Å at 60°, and is 21.9 Å high. It was cut from the fcc crystal (a = 3.557 Å in RPBE), with close-packed rows along x, and its lowest 32 atoms are held. In RPBE the slab's moments of over 0.3 μB are all parallel. The clean slab was relaxed in each semilocal method, also from one random shake, which found nothing lower by over 0.02 eV. No other reconstruction was tried, whatever the real face does.", "method": {"RPBE": "Plane-wave PAW in the DFT code, with a cutoff of 420 eV (the middle of a smooth one), 3 × 3 k-points centred on Γ, Gaussian smearing of 0.15 eV extrapolated to zero, and a dipole correction. Spin is collinear, with a free moment. Each site and saddle is converged to 0.03 eV/Å on DFT's own forces, and each saddle's DFT curvature along its path is negative or nearly zero, unless a doubt says otherwise. Forces had an SCF tolerance of 1e-6 eV an atom, which is looser than the default. Each energy had the default, and the program's search for lower electronic states. In a magnetic slab that search keeps the order of the slab's moments.", "r²SCAN+rVV10": "Converged in the same way at its own lattice constant (-1.5%), with a cutoff of 510 eV. RPBE's points didn't give its barriers, so it had a search of its own, from those paths.", "search": "The learned potential PET-OMat-S v1.0.0, corrected to this case's 11 RPBE points, proposed the structures. From 6 unlike places it found 2 sites and traced 2 paths between sites, and 4 exchanges with one surface atom, of which DFT followed the lowest if it came within about 0.6 eV of the hops. Every energy here is DFT's, but which sites a saddle joins, and the stability of each point in other directions, rest on that corrected potential. An exchange that DFT didn't follow can still end far below the adatom's lowest site.", "left_out": "The energies have no zero-point or thermal part, and no spin–orbit coupling. The cell is neutral, and the surface has no defects but those named."}, "known_errors": ["Against 87 measured barriers on flat faces, mostly of metals, r²SCAN+rVV10's median error is 26% (0.08 eV), more often too high than too low, which misses our mark of 20%. Between cases that share an adatom or a substrate and differ by over 0.1 eV, it has the right order in 169 of 186 pairs, with a mean error of 47% of the mean difference. The measurements have errors too, and those of different laboratories sometimes differ severalfold. On the 67 that all three have, the median errors are 25% in r²SCAN+rVV10, 26% in PBEsol and 19% in RPBE.", "Against 26 measured adsorption energies of metal atoms, nearly all on metals, r²SCAN+rVV10's median error is 26% (0.53 eV; always guessing the measured median gives 15%), and it binds too strongly in 21. That misses our mark of 10%.", "A harder search from other starts, begun on another potential, was made for 24 random cases of this sort. It changed none of 31 barriers by over 0.03 eV, and 2 more had a value in only one of the searches. Rearranged structures are only met by chance, and it met one over 0.1 eV below the usual search's lowest in 1 of those cases. In one its lowest site was 1.6 eV (20%) higher.", "In 15 random cases on flat metals, two more layers with a finer k-mesh and more vacuum changed barriers by a mean of 0.01 eV (2% of their mean size) and at most 0.03 eV, and adsorption energies by a mean of 0.04 eV (1% or less of their mean size) and at most 0.14 eV. In 1 case the larger cell gave no barrier. In one more the two cells' lowest sites were unlike structures, 2.8 eV apart.", "In 11 random cases on flat metals, a wider cell changed barriers by a mean of 0.01 eV (3% of their mean size) and at most 0.07 eV, and adsorption energies by a mean of 0.04 eV (1% of their mean size) and at most 0.11 eV. In one more the two cells' lowest sites were unlike structures, 1.1 eV apart."], "meanings": "An adsorption energy is from the clean slab and the free atom, and is negative where the atom binds. A barrier for hopping is the highest saddle on the lowest route that was found from the adatom's lowest site to a copy of it, less that site's energy. A structure counts as rearranged, and not as a site, if an atom of the slab has left its place, or if the adatom lies over 2 Å below where it would touch the slab from above (by covalent radii).", "energies_eV": {"barrier for hopping, in the easiest direction": {"RPBE": 0.103, "r²SCAN+rVV10": 0.047}, "adsorption energy": {"RPBE": -3.508, "r²SCAN+rVV10": -4.304}}, "rates_per_second": {"about": "At 25, 100, 250 and 400 °C, for crossing one copy of that saddle from the site that its barrier counts from, by transition-state theory with no tunnelling or recrossing. Every method takes RPBE's prefactors, which treat the adatom alone, on a held slab, as a quantum harmonic oscillator. The prefactors haven't been checked against measurements, and an error of 0.1 eV in a barrier changes a rate 49-fold at 25 °C and 5.6-fold at 400 °C.", "hopping, in the easiest direction": {"prefactor": "2.3e12, 2.3e12, 2.3e12, 2.3e12 (from vibrations of 3.1, 3.1 and 6.8 THz at the site, and 4.2 and 6.8 THz across the saddle)", "RPBE": "4.3e10, 9.5e10, 2.4e11, 4.0e11", "r²SCAN+rVV10": "3.8e11, 5.4e11, 8.3e11, 1.0e12"}}, "routes_in_RPBE": {"barrier for hopping, in the easiest direction": "Routes of this height span the whole plane. On the corrected potential one of them has 2 moves, of 1.5 and 1.4 Å, and advances by (1.2, 2.2) Å."}, "sites_and_saddles_in_RPBE": {"lowest site": {"place": "an hcp hollow (above an atom of the second layer)", "nearest_neighbours_A": "3 Co at 2.32", "height_over_the_clean_slab's_outermost_atom_A": 1.78, "most_displaced_atom_of_the_slab": "Co, by 0.05 Å", "adatom's_Bader_charge_e": 0.26, "adatom's_Hirshfeld_moment_muB_along_the_top_layer's": 3.23, "change_in_the_work_function_eV": -0.55, "atoms_around_the_adatom_A": "Fe 0.00 0.00 0.00; Co -1.30 0.75 -1.77; Co 0.00 -1.50 -1.77; Co 1.30 0.75 -1.77; Co -2.50 -1.44 -1.75; Co 0.00 2.89 -1.75; Co 2.50 -1.44 -1.75; Co 0.00 0.00 -3.74"}, "saddle of the hop": {"energy_over_the_lowest_site_eV": 0.103, "place": "a bridge", "nearest_neighbours_A": "2 Co at 2.26, 1 Co at 2.65", "height_over_the_clean_slab's_outermost_atom_A": 1.78, "most_displaced_atom_of_the_slab": "Co, by 0.11 Å", "adatom's_Bader_charge_e": 0.25, "adatom's_Hirshfeld_moment_muB_along_the_top_layer's": 3.23, "change_in_the_work_function_eV": -0.56, "adatom's_rough_share_of_the_motion_along_the_path": 0.96, "atoms_around_the_adatom_A": "Fe 0.00 0.00 0.00; Co -1.34 -0.09 -1.81; Co 1.34 -0.09 -1.81; Co 0.00 2.04 -1.68; Co 0.00 -2.22 -1.69; Co -2.52 2.10 -1.77; Co 2.52 2.10 -1.77; Co -2.52 -2.26 -1.77; Co 2.52 -2.26 -1.77; Co 0.00 -0.81 -3.76; Co -3.79 -0.08 -1.78; Co 3.79 -0.08 -1.78"}, "other site 1": {"energy_over_the_lowest_site_eV": 0.053, "place": "an fcc hollow (above no atom of the second layer)", "nearest_neighbours_A": "3 Co at 2.33", "height_over_the_clean_slab's_outermost_atom_A": 1.8, "most_displaced_atom_of_the_slab": "Co, by 0.04 Å", "adatom's_Bader_charge_e": 0.25, "adatom's_Hirshfeld_moment_muB_along_the_top_layer's": 3.24, "change_in_the_work_function_eV": -0.58, "atoms_around_the_adatom_A": "Fe 0.00 0.00 0.00; Co 1.29 -0.74 -1.79; Co -1.29 -0.74 -1.79; Co 0.00 1.49 -1.79; Co 0.00 -2.90 -1.77; Co -2.51 1.45 -1.77; Co 2.51 1.45 -1.77; Co 0.00 -1.46 -3.78; Co -1.26 0.73 -3.78; Co 1.26 0.73 -3.78"}}, "in_the_other_searches": {"r²SCAN+rVV10": {"lowest site": {"place": "an fcc hollow (above no atom of the second layer)", "nearest_neighbours_A": "1 Co at 2.28, 2 Co at 2.29", "size_of_the_adatom's_moment_muB": 3.37}, "saddle of the easiest hop": {"place": "a bridge", "nearest_neighbours_A": "2 Co at 2.22, 1 Co at 2.59", "size_of_the_adatom's_moment_muB": 3.34}}}, "clean_surface": {"work_function_eV": {"RPBE": 4.82, "r²SCAN+rVV10": 5.2}, "top_layer's_d_band_centre_from_the_Fermi_level_eV": {"RPBE": {"Co": -1.34}}, "largest_Hirshfeld_moment_of_an_atom_muB": {"RPBE": 1.76, "r²SCAN+rVV10": 1.86}}, "free_atom": {"moment_muB": {"RPBE": 4.0, "r²SCAN+rVV10": 4.0}}, "run_times": ["r²SCAN+rVV10 relaxation of a bulk metal in the DFT code (1 atoms): 13 s on 8 vCPUs (AMD EPYC).", "r²SCAN+rVV10 relaxation of a clean slab (64 atoms): 470 s on 16 vCPUs (AMD EPYC).", "RPBE relaxation of a bulk metal in the DFT code (1 atoms): 6 s on 8 vCPUs (AMD EPYC).", "RPBE relaxation of a clean slab, 2 runs (64 atoms): 52 to 285 s each on 16 vCPUs (Intel Xeon).", "search for sites and paths on the learned potential PET-OMat-S v1.0.0 (65 atoms): 64 s on 8 vCPUs (Intel Xeon).", "RPBE single points that steer the search in the DFT code, 3 runs (65 atoms): 9 to 15 s each on one H100.", "search for sites and paths on the learned potential PET-OMat-S v1.0.0, corrected to the DFT points so far, 5 runs (65 atoms): 75 to 228 s each on 8 vCPUs (AMD EPYC, Intel Xeon).", "RPBE points that settle a minimum, and its search for lower states, in the DFT code, 2 runs (65 atoms): 25 to 27 s each on one H100.", "RPBE points that settle a saddle, and its search for lower states, in the DFT code (65 atoms): 42 s on one H100.", "RPBE single point of a clean slab, with the search for lower states, in the DFT code (64 atoms): 154 s on 16 vCPUs (AMD EPYC).", "RPBE states of a free atom in the DFT code (1 atoms): 76 s on 8 vCPUs (AMD EPYC).", "RPBE single points for the adatom's vibrations in the DFT code, 2 runs (65 atoms): 23 to 25 s each on one H100.", "r²SCAN+rVV10 single point of a clean slab, with the search for lower states, in the DFT code (64 atoms): 532 s on 16 vCPUs (Intel Xeon).", "r²SCAN+rVV10 states of a free atom in the DFT code (1 atoms): 74 s on 8 vCPUs (AMD EPYC).", "r²SCAN+rVV10 points that settle a minimum, and its search for lower states, in the DFT code, 3 runs (65 atoms): 35 to 41 s each on one H100.", "r²SCAN+rVV10 points that settle a saddle, and its search for lower states, in the DFT code (65 atoms): 55 s on one H100.", "r²SCAN+rVV10 single points that steer the search in the DFT code (65 atoms): 23 s on one H100."]}